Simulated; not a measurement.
{"step": "cyclo[CH2CH2CH2CH2CH2CH2CH2CH2]* → cyclo[CH2CH2CH2CH2CH2CH2CH2CH]* + H*", "face": "Ru(0001)", "about": "Part of a network of reactions for the thermal atomic layer deposition of Ru on itself. The slab was cut from the crystal at rev-vdW-DF2's lattice (a = 2.711, c = 4.276 Å), and is 6.4 Å thick, with its lowest 50% of atoms held. In rev-vdW-DF2's tests of this slab with Cl, CO and an adatom, a finer k-mesh than the energies' moved an energy of adsorption by up to 0.01 eV (0.5%), a wider cell (where the site was the same) by 0.01 eV (0.6%), and more held layers by 0.07 eV (3.3%), where the percentages are of those energies' mean size.", "method": "Plane-wave PAW DFT in our DFT code. rev-vdW-DF2 made the structures and vibrations, from starts that learned potentials proposed, and r²SCAN+rVV10, optB88-vdW and RPBE are single points on those structures. optB88-vdW is close kin to rev-vdW-DF2, so their agreement shows little, and RPBE has no dispersion, so it binds large fragments too weakly. A star marks what is adsorbed. Each fragment is alone in its cell on a clean face, where a film that grows is crowded and rough. Energies are electronic, with no zero-point energy unless they say so. The slab is Ru64, with its lowest 32 atoms held, in a cell of 1.02 nm² by 25 Å, with a dipole correction. Its k-mesh is 2×2 shifted for structures and 3×3 shifted for energies, which are extrapolated from a Gaussian smearing of 0.2 eV. Each energy had a search for lower electronic states. rev-vdW-DF2's also tested for a magnet, and the other methods have spin only where it found one. Wavenumbers are with the slab held still, so by the reduced mass the stretch of a bond to one of its atoms is too low, by up to about half where that atom is much the lighter. Reactants and products are each at their lowest found, and apart, from runs that aren't among those timed here. Free molecules and solids were relaxed in rev-vdW-DF2 too, in cells and meshes of their own, and each method has one cutoff for them and the slab. Atoms count as bonded within 1.22 times the sum of their covalent radii plus 0.1 Å, and hollows of different stacking aren't told apart.", "search": "The learned potential PET-MAD began 18 scans and 40 guesses with the bonds half made, and refined the lowest, which it also tried at 24 other places. Another learned potential climbed from 32 copies of the lowest tops. DFT tried 4 of the lowest paths, and a lower one may exist. Moves between sites and conformers are taken to be faster than the step. One calculator jumped between all these structures, which is the likely cause of any warning on its trajectory's energy.", "known_errors": ["Against 15 barriers of small molecules on Ru, Rh, Ir and NiAl, derived from measurements (three are those of functionals that match molecular beams, one of them RPBE), the mean absolute error was 0.41 eV (46% of the mean size) in rev-vdW-DF2, 0.50 (55%) in r²SCAN+rVV10, 0.35 (39%) in optB88-vdW and 0.16 (18%) in RPBE. On average rev-vdW-DF2 put the 7 from the gas 0.56 eV (77%) too low, the 5 splittings on the surface 0.29 eV (31%) too low and the 3 recombinations 0.28 eV (22%) too high. In rev-vdW-DF2, 29 differences between them of over 0.2 eV (0.87 on average) were 58% off, and 86% had the right sign. So rev-vdW-DF2 missed our pass mark (0.2 eV and 25%, with differences under 50% off and 85% right in sign). RPBE met it. Trends between faces are barely tested. No measured case had a halogen, a precursor or a large ligand, or was on Mo or a silicide.", "A random 162 steps were searched again on PET-MAD alone, about three times as hard and from another seed. In rev-vdW-DF2 its top was over 0.1 eV lower (about 14% of a typical barrier) in 24, and that much higher in 11. Only 10 of the lower ones were converged saddles that lead to the products, and those were at most 0.5 eV lower.", "As a test of the program alone, VASP made r²SCAN+rVV10 single points on the same structures for 1099 steps of smaller fragments without spin. Its barriers differed from our DFT code's by a mean 0.004 eV (0.6% of their mean size), and by at most 0.03."], "outcome": "The top is a saddle that was converged on DFT's forces, with a negative curvature along its mode. DFT relaxations from its two sides gave the structures before and after it. Those could stop at 0.05 eV/Å, so either may be a shelf and no true minimum.", "top_above_the_reactants_eV": {"rev-vdW-DF2": 0.73, "r²SCAN+rVV10": 0.75, "optB88-vdW": 0.84, "RPBE": 0.98, "range": "0.25 eV, 30% of their mean size (0.11 eV without RPBE)"}, "top_above_the_free_molecule_eV": {"rev-vdW-DF2": -0.13, "r²SCAN+rVV10": -0.37, "optB88-vdW": -0.12, "RPBE": 1.52, "range": "1.89 eV, 353% of their mean size (0.25 eV without RPBE)", "signs": "differ, but only by RPBE's"}, "reaction_energy_eV": {"rev-vdW-DF2": -0.15, "r²SCAN+rVV10": -0.27, "optB88-vdW": 0.02, "RPBE": 0.37, "range": "0.64 eV, 316% of their mean size (0.29 eV without RPBE)", "signs": "differ, but only by RPBE's"}, "rates": {"about": "By transition-state theory, at kT/h over the highest in free energy of the top and the two sides, with no tunnelling, diffusion or count of equivalent paths. Where two fragments meet, a constant is per site, and is to be multiplied by both coverages. The adsorbate's atoms vibrate harmonically on a rigid slab, with imaginary modes and those under 50 cm⁻¹ raised to that, which understates the entropy of what is loosely bound.", "°C": [200, 300, 400], "forward": {"rev-vdW-DF2_zero_point_change_to_the_top_eV": -0.19, "rev-vdW-DF2_prefactor_over_the_top_at_300_°C_per_s": "3.5e+12", "log10_rate_constant_per_s": {"rev-vdW-DF2": [6.7, 7.8, 8.6], "r²SCAN+rVV10": [6.5, 7.6, 8.4], "optB88-vdW": [5.5, 6.8, 7.7], "RPBE": [4.0, 5.5, 6.6], "range": [2.7, 2.3, 2.0], "range_without_RPBE": [1.2, 1.0, 0.9]}}, "backward": {"rev-vdW-DF2_zero_point_change_to_the_top_eV": 0.02, "rev-vdW-DF2_prefactor_over_the_top_at_300_°C_per_s": "4.4e+13", "log10_rate_constant_per_s": {"rev-vdW-DF2": [4.0, 5.8, 7.0], "r²SCAN+rVV10": [2.6, 4.6, 6.0], "optB88-vdW": [4.7, 6.3, 7.5], "RPBE": [6.8, 8.1, 9.0], "range": [4.2, 3.5, 3.0], "range_without_RPBE": [2.1, 1.7, 1.5]}}, "from_the_gas": {"about": "Of an ideal gas that is trapped at every collision, and then either leaves or takes this step, on 15 sites a nm².", "collisions_per_site_and_s_at_10_Pa": [7600.0, 6900.0, 6400.0], "log10_chance_per_collision": {"rev-vdW-DF2": [-0.9, -1.4, -1.7], "r²SCAN+rVV10": [0.0, -0.1, -0.2], "optB88-vdW": [-1.1, -1.5, -1.8], "RPBE": [-18.5, -15.9, -14.0], "range": [18.5, 15.8, 13.8], "range_without_RPBE": [1.1, 1.4, 1.6]}}}, "in_rev-vdW-DF2": {"apart": {"cyclo[CH2CH2CH2CH2CH2CH2CH2CH2]*": "no bond to the slab", "cyclo[CH2CH2CH2CH2CH2CH2CH2CH]*": "C to 1 Ru; H to 1 Ru (×2)", "H*": "H to 3 Ru"}, "along_the_path": {"before": {"eV_against_the_top_on_the_structures_mesh": -0.74, "parting_C7–H9_Å": 1.13, "bonded": "no bond to the slab"}, "top": {"eV_against_the_top_on_the_structures_mesh": 0.0, "parting_C7–H9_Å": 1.65, "bonded": "C to 1 Ru; H to 1 Ru"}, "after": {"eV_against_the_top_on_the_structures_mesh": -0.65, "parting_C7–H9_Å": 2.85, "bonded": "C to 2 Ru; H to 1 Ru; H to 3 Ru"}}, "at_the_top": {"bonds_to_the_slab_Å": {"C7–Ru(s)": [2.31], "H9–Ru(s)": [1.68]}, "own_bonds_Å": {"C1–C4": 1.54, "C4–C7": 1.54, "C7–C10": 1.53, "C10–C13": 1.53, "C13–C16": 1.53, "C16–C19": 1.54, "C1–C22": 1.53, "C19–C22": 1.53}, "bader_charge_e": -0.13, "bader_charges_e": {"C1": 0.05, "C4": 0.02, "C7": -0.15, "C10": 0.04, "C13": 0.04, "C16": 0.04, "C19": 0.03, "C22": 0.05}, "work_function_eV": {"clean": 5.3, "with_it": 4.24}, "d_band_centre_of_the_bonded_atoms_when_clean_eV": -1.46, "largest_move_of_a_slab_atom_Å": 0.07, "wavenumbers_cm-1": "869i 39 53 62 86 108 156 177 213 239 276 332 363 386 457 497 521 541 701 727 760 789 816 840 847 921 942 972 980 1013 1060 1082 1087 1094 1110 1166 1170 1211 1231 1247 1259 1266 1295 1298 1304 1330 1334 1339 1349 1356 1365 1380 1393 1424 1427 1440 1758 2490 2632 2688 2846 2872 2902 2903 2905 2928 2935 2945 2948 2951 2966 2970", "structure_Å": "C1 0.00 0.00 4.21; H2 -0.84 0.11 4.91; H3 0.84 0.56 4.65; C4 -0.36 0.66 2.87; H5 -0.06 1.72 2.88; H6 0.35 0.19 2.11; C7 -1.81 0.59 2.37; H8 -2.15 1.63 2.21; H9 -1.68 -0.65 1.28; C10 -2.91 -0.07 3.22; H11 -3.86 0.33 2.83; H12 -2.83 0.32 4.25; C13 -3.06 -1.59 3.28; H14 -3.15 -1.99 2.23; H15 -4.04 -1.81 3.72; C16 -2.00 -2.42 4.00; H17 -2.36 -3.46 4.01; H18 -1.96 -2.11 5.06; C19 -0.58 -2.39 3.40; H20 -0.16 -3.41 3.38; H21 -0.65 -2.11 2.32; C22 0.42 -1.47 4.09; H23 0.62 -1.86 5.11; H24 1.37 -1.52 3.54; Ru(s) -1.95 0.48 0.07"}}, "notes": ["In RPBE the reactant lies above the free molecule at this structure, so that method's rates here mean little.", "No barrier was sought between the gas and its adsorbed state."], "run_times": ["a search for a fragment's poses with the learned potential PET-MAD (88 atoms): 501 s on 16 vCPUs (Intel Xeon).", "a search for a step's saddles with the learned potential PET-MAD (88 atoms): 672 s on 16 vCPUs (Intel Xeon).", "rev-vdW-DF2 search for a saddle and its ends in our DFT code, with the learned potential PET-MAD choosing the steps, 2 runs (88 atoms): 970 to 1,736 s each on 16 vCPUs (AMD EPYC, Intel Xeon).", "rev-vdW-DF2 relaxation of a slab in our DFT code (64 atoms): 29 s on 16 vCPUs (AMD EPYC).", "rev-vdW-DF2 single point on a slab in our DFT code, with a search for lower electronic states, 3 runs (64 to 88 atoms): 18 to 1,049 s each on 16 vCPUs (AMD EPYC, Intel Xeon).", "r²SCAN+rVV10 single point on a slab in our DFT code, with a search for lower electronic states, 2 runs (64 to 88 atoms): 115 to 551 s each on 16 vCPUs (AMD EPYC, Intel Xeon).", "optB88-vdW single point on a slab in our DFT code, with a search for lower electronic states, 2 runs (64 to 88 atoms): 35 to 93 s each on 16 vCPUs (AMD EPYC, Intel Xeon).", "RPBE single point on a slab in our DFT code, with a search for lower electronic states, 2 runs (64 to 88 atoms): 31 to 60 s each on 16 vCPUs (AMD EPYC, Intel Xeon).", "searches for saddles and their ends with a learned potential, and not DFT (88 atoms): 18 s on one shared H100.", "rev-vdW-DF2 force constants of an adsorbate by finite differences in our DFT code, 4 runs (88 atoms): 537 to 1,261 s each on 16 vCPUs (AMD EPYC, Intel Xeon)."]}